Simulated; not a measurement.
{"formula": "Sc6NbAl3", "space_group": "P2_1/m", "property": "magnetic ground state among collinear orders", "method": {"name": "r²SCAN", "program": "dft", "known_error": "On metals with no moment on V to Ni or in an f shell in our tests, it told rightly whether a magnet has a net moment or is an antiferromagnet in 4 of 7, gave moments to 7 of 18 that have no magnetic order, and made weak magnets' moments several times too large. Its competing phases and elements may have used any of our builds. Put on one zero, their energies agreed within 0.13 meV per atom in nine of ten, but about one magnetic run in fifty ended in another state."}, "notes": ["The moments are spins alone, and a site's is that within a sphere whose radius is about 0.4 of its atom's shortest bond.", "A label such as Sc1 counts that element's sites, in the structure's order.", "The polarisation is averaged over about 0.1 eV."], "caution": "Some of these results are doubtful; see the notes after them.", "structure": {"cell": {"a": 8.449, "b": 4.847, "c": 10.817, "beta": 110.9}, "sites": [["Sc", "2e", 0.0391, 0.25, 0.4199], ["Sc", "2e", 0.2447, 0.25, 0.0178], ["Sc", "2e", 0.3593, 0.25, 0.3404], ["Sc", "2e", 0.4043, 0.25, 0.63], ["Sc", "2e", 0.6563, 0.25, 0.2121], ["Sc", "2e", 0.8402, 0.25, 0.8293], ["Nb", "2e", 0.5309, 0.25, 0.9294], ["Al", "2e", 0.1264, 0.25, 0.7274], ["Al", "2e", 0.7305, 0.25, 0.5287], ["Al", "2e", 0.9508, 0.25, 0.1235]], "relaxed_in": "r²SCAN", "starting_structure": "a calculated one from the Alexandria database"}, "values": {"magnetic_order": "ferrimagnetic", "kind_of_order_is_decided_in_this_method": false, "net_moment_μB_per_formula_unit": 0.6, "magnetisation_T": 0.034, "site_moments_μB": {"Sc1": 0.13, "Sc2": [0.02, -0.02], "Sc3": 0.15, "Sc4": 0.09, "Sc5": [0.08, 0.0], "Sc6": 0.02, "Nb": [0.47, -0.53]}, "spin_polarisation_at_fermi_level_percent": 11, "list_of_orders": [{"order": "the ground state's order (spins opposed in all of the Nb–Nb pairs at 3.01 Å and all at 7.90 Å)", "energy_meV_per_magnetic_atom": -4.6}, {"order": "spins opposed in all of the Nb–Nb pairs at 3.01 Å and none at 7.90 Å", "energy_meV_per_magnetic_atom": -2.0}, {"order": "parallel spins (no moment on Nb)", "energy_meV_per_magnetic_atom": 0}, {"order": "no moments", "energy_meV_per_magnetic_atom": 3.4}]}, "ground_state": {"method": "r²SCAN", "program": "dft", "energy_above_hull_meV_per_atom": 87}, "notes_on_the_results": {"notes": ["By their coarse meshes of k-points, the list's energies can be several meV off.", "The magnetic order is undecided, since the lowest states are too close to rank with confidence. One of them has opposed spins and no net moment, and the values are for another. Spins are opposed in all of the Nb–Nb pairs at 3.01 Å. DFT often gives a metal weak moments that the real one lacks, so this one's may not be real.", "No state is clearly lower than this one, of those found from 14 collinear starts. The list's distances and energies, per Nb, are from rougher runs with fewer k-points, on the structure relaxed from parallel spins. With the full k-points, and relaxed only where that promised a gain, this state lies 5.0 meV per Nb below parallel spins. Relaxing this order promised next to no gain, so its structure is the one to which the parallel start relaxed."]}}